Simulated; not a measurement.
{"formula": "HfTaZn4", "space_group": "F-43m", "property": "plasma frequency and Fermi velocity", "method": {"name": "r²SCAN", "program": "The DFT code and BoltzTraP2 26.3.1", "known_error": "In our tests on 28 metals, its plasma frequencies missed the measured ones by 13% in the median and were mostly too high, most of all in the magnets Fe and FeSn, at 1.7 and 2.6 times the measured."}, "notes": ["BoltzTraP2 interpolated the bands from 826 irreducible k-points. The sums over the Fermi surface are at 300 K, without spin–orbit coupling, averaged over magnetic domains. The plasma frequency is Drude's, unscreened. All electrons are taken to have one mean free path λ, which isn't calculated. Correlations that make electrons heavier are left out.", "These are the figures of the magnetic order that is given, and can change much with that order.", "The remaining notes are on the crystal's structure and ground state.", "The magnetic orders were compared without spin–orbit coupling, which is strong on Ta, and can change which is lowest.", "r²SCAN can give a metal moments that are too large, or that the real one lacks, and can choose the wrong order."], "caution": "The crystal's structure or ground state is in some doubt; see the notes after the results.", "structure": {"cell": {"a": 7.164}, "sites": [["Hf", "4a", 0, 0, 0], ["Ta", "4c", 0.25, 0.25, 0.25], ["Zn", "16e", 0.6246, 0.6246, 0.6246]], "relaxed_in": "r²SCAN", "starting_structure": "a calculated one from the Alexandria database"}, "values": {"plasma_frequency_eV": 2.94, "rms_fermi_velocity_1e5_m_per_s": 3.07, "resistivity_times_mean_free_path_1e-16_ohm_m2": 19.6}, "ground_state": {"method": "r²SCAN", "program": "dft", "energy_above_hull_meV_per_atom": 30, "magnetic_order": "antiferromagnetic"}, "notes_on_the_results": {"notes": ["On their own k-mesh, these sums have 0.54 states per eV and atom at the Fermi level.", "The remaining notes are on the crystal's structure and ground state.", "In its magnetic order, a distortion strains the crystal by up to 0.7% and shifts atoms by up to 0.02 Å, which is averaged out in the structure that is given."]}, "run_times": {"this_property": ["r²SCAN single point with band energies, 7 runs (12 atoms, 512 k-points, spin-polarised): from 27 s (bands at 58 k-points) to 2.1 min (bands at 826 k-points) on 16 vCPUs (AMD EPYC), summing to 7.3 min.", "BoltzTraP2, band interpolation and Boltzmann transport, 4 runs (12 atoms, 14 bands): from 5 s (58 irreducible k-points) to 9 s (826 irreducible k-points) on 4 vCPUs (AMD EPYC), summing to 25 s.", "Together these used 2.0 vCPU-hours."]}}